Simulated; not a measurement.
{"formula": "CaYPt4", "space_group": "F-43m", "property": "electric field gradients and quadrupole couplings", "method": {"name": "r²SCAN", "program": "dft", "known_error": "These runs use's own PAW data, which differ from the ground state's."}, "notes": ["The gradients are for atoms at rest. Vzz is the tensor's principal value of largest size.", "Spin–orbit coupling is left out, which can move the gradients at and beside Pt. In our tests it moved some heavy elements' by next to nothing, and Bi's in Bi₂Se₃ by over half.", "We haven't compared a gradient at Pt with measurement, so the known error doesn't cover it."], "structure": {"cell": {"a": 7.645}, "sites": [["Ca", "4a", 0, 0, 0], ["Y", "4c", 0.25, 0.25, 0.25], ["Pt", "16e", 0.6252, 0.6252, 0.6252]], "relaxed_in": "r²SCAN", "starting_structure": "a calculated one from the Alexandria database"}, "values": {"sites": {"Ca": {"Vzz_1e21_V_per_m2": 0.0}, "Y": {"Vzz_1e21_V_per_m2": 0.0}, "Pt": {"Vzz_1e21_V_per_m2": -23.8, "asymmetry": 0.0, "Vzz_axis": "along ⟨111⟩"}}}, "ground_state": {"method": "r²SCAN", "program": "dft", "energy_above_hull_meV_per_atom": 22, "magnetic_order": "none"}, "notes_on_the_results": {"notes": ["Among the atoms of Pt, Vzz lies along 4 different directions.", "By Löwdin's projections in the DFT code, Pt's d orbitals hold 9.00 electrons, and dxy + dx²−y² − (dxz + dyz)/2 − dz² is +0.12, with z along the axis of Vzz. These counts move charge from anions to cations, so they compare only between sites with like neighbours, and to about 0.03 electron. A positive imbalance makes Vzz more positive, but uneven p orbitals, which aren't counted, often outweigh it.", "The gradient at Pt is what is left of large parts that cancel."]}, "run_times": {"this_property": ["r²SCAN single point with electric field gradients (6 atoms, 15×15×15 k-mesh): 40 s on 4 vCPUs (Intel Xeon).", "r²SCAN single point with electric field gradients on a coarser k-mesh as a check (6 atoms, 12×12×12 k-mesh): 19 s on 4 vCPUs (Intel Xeon).", "r²SCAN single point (6 atoms, 9×9×9 k-mesh): 11 s on 4 vCPUs (AMD EPYC).", "Together these used 4.7 vCPU-minutes."]}}